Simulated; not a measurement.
{"series": "The resistance of grain boundaries in TaC (rock salt): symmetric tilt about [11-2]", "what_changes": "the tilt angle, which is 0° on (1-10). A member keeps its usual name, which may be another description of the same boundary.", "about": "These values are gathered from the members' own records, and the series may have further members that aren't given here. A pair of members is compared in the methods that have both. The methods disagree on it if two put it in opposite orders, each by more than any stated margin, and it's otherwise too close to tell if one is within that margin. Signs are counted likewise. A percentage is null where the mean size is within the margin. Agreement between methods doesn't show that they're right.", "quantities": [{"quantity": "the specific resistance at 300 K, in fΩ m²", "methods_and_checks": [{"for": ["Σ75 (7-51)[11-2] symmetric tilt boundary, at 23.1°"], "about": "Landauer transmission from plane-wave DFT, in r²SCAN, PBEsol and LAK (the meta-GGA of Lebeda, Aschebrock and Kümmel), across one flat, ordered boundary that r²SCAN relaxed from potentials' proposals. The resistance leaves out the perfect crystals' ballistic one. We found no usable measurement of the resistance of a boundary or fault in such a compound. On elemental metals' clean boundaries this method missed its lab check, as in earlier studies, since real polycrystals resisted up to several times as much."}, {"for": ["Σ21 (4-21)[11-2] symmetric tilt boundary, at 44.4°", "Σ11 (113)[1-10] symmetric tilt boundary, at 63.0°", "Σ59 (7-13)[11-2] symmetric tilt boundary, at 85.1°", "Σ5 (210)[001] symmetric tilt boundary, at 101.5°", "Σ35 (513)[11-2] symmetric tilt boundary, at 122.9°", "Σ7 (321)[-111] symmetric tilt boundary, at 135.6°", "Σ83 (735)[11-2] symmetric tilt boundary, at 143.8°", "Σ3 (111)[1-10] symmetric tilt boundary, at 180.0°"], "about": "Landauer transmission from plane-wave DFT, in r²SCAN, PBEsol, LAK (the meta-GGA of Lebeda, Aschebrock and Kümmel) and PBEsol+SOC (with spin–orbit coupling), across one flat, ordered boundary that r²SCAN relaxed from potentials' proposals. The resistance leaves out the perfect crystals' ballistic one. We found no usable measurement of the resistance of a boundary or fault in such a compound. On elemental metals' clean boundaries this method missed its lab check, as in earlier studies, since real polycrystals resisted up to several times as much."}], "members": [{"member": "Σ75 (7-51)[11-2] symmetric tilt boundary, at 23.1°", "note": "Few or none of the search's random starts led straight to this form, so a lower one may well exist. In the transmission's longer slab r²SCAN leaves a force of 0.31 eV/Å on a relaxed atom.", "r²SCAN": 1.45, "PBEsol": 1.42, "LAK": 1.44}, {"member": "Σ21 (4-21)[11-2] symmetric tilt boundary, at 44.4°", "note": "In the transmission's longer slab r²SCAN leaves a force of 0.19 eV/Å on a relaxed atom.", "r²SCAN": 1.82, "PBEsol": 1.77, "LAK": 1.82, "PBEsol+SOC": 1.76}, {"member": "Σ11 (113)[1-10] symmetric tilt boundary, at 63.0°", "r²SCAN": 0.924, "PBEsol": 0.91, "LAK": 0.911, "PBEsol+SOC": 0.922}, {"member": "Σ59 (7-13)[11-2] symmetric tilt boundary, at 85.1°", "note": "In the transmission's longer slab r²SCAN leaves a force of 0.18 eV/Å on a relaxed atom.", "r²SCAN": 1.37, "PBEsol": 1.33, "LAK": 1.37, "PBEsol+SOC": 1.33}, {"member": "Σ5 (210)[001] symmetric tilt boundary, at 101.5°", "note": "In the transmission's longer slab r²SCAN leaves a force of 0.32 eV/Å on a relaxed atom.", "r²SCAN": 2.25, "PBEsol": 2.2, "LAK": 2.32, "PBEsol+SOC": 2.29}, {"member": "Σ35 (513)[11-2] symmetric tilt boundary, at 122.9°", "note": "In the transmission's longer slab r²SCAN leaves a force of 0.20 eV/Å on a relaxed atom.", "r²SCAN": 1.13, "PBEsol": 1.13, "LAK": 1.11, "PBEsol+SOC": 1.14}, {"member": "Σ7 (321)[-111] symmetric tilt boundary, at 135.6°", "note": "In the transmission's longer slab r²SCAN leaves a force of 0.15 eV/Å on a relaxed atom.", "r²SCAN": 1.45, "PBEsol": 1.42, "LAK": 1.43, "PBEsol+SOC": 1.43}, {"member": "Σ83 (735)[11-2] symmetric tilt boundary, at 143.8°", "note": "In the transmission's longer slab r²SCAN leaves a force of 0.19 eV/Å on a relaxed atom.", "r²SCAN": 1.42, "PBEsol": 1.39, "LAK": 1.42, "PBEsol+SOC": 1.4}, {"member": "Σ3 (111)[1-10] symmetric tilt boundary, at 180.0°", "note": "In the transmission's longer slab r²SCAN leaves a force of 0.27 eV/Å on a relaxed atom.", "r²SCAN": 0.813, "PBEsol": 0.783, "LAK": 0.811, "PBEsol+SOC": 0.774}], "agreement": {"margin": 0.02, "all methods": {"on_each_member's_sign": {"agree": 9, "disagree": 0}, "on_each_pair's_order": {"agree": 33, "disagree": 0, "too_close_to_tell": 3}}, "PBEsol against r²SCAN": {"on_each_member's_sign": {"agree": 9, "disagree": 0}, "on_each_pair's_order": {"agree": 35, "disagree": 0, "too_close_to_tell": 1}, "mean_difference": -0.0304, "mean_absolute_difference_as_percent_of_the_mean_size": 2.2, "mean_absolute_difference_in_changes_between_members_as_percent_of_their_mean_size": 3.6}, "LAK against r²SCAN": {"on_each_member's_sign": {"agree": 9, "disagree": 0}, "on_each_pair's_order": {"agree": 33, "disagree": 0, "too_close_to_tell": 3}, "mean_difference": 0.000556, "mean_absolute_difference_as_percent_of_the_mean_size": 1.1, "mean_absolute_difference_in_changes_between_members_as_percent_of_their_mean_size": 5.0}, "PBEsol+SOC against r²SCAN": {"on_each_member's_sign": {"agree": 8, "disagree": 0}, "on_each_pair's_order": {"agree": 28, "disagree": 0}, "mean_difference": -0.0164, "mean_absolute_difference_as_percent_of_the_mean_size": 2.1, "mean_absolute_difference_in_changes_between_members_as_percent_of_their_mean_size": 6.8}}}]}